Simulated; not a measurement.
{"formula": "AlAs", "space_group": "F-43m", "property": "the electronic and static permittivities, Born charges and optical vibrations at Γ", "method": {"name": "the dielectric response, starting from the crystal as relaxed in r²SCAN", "program": "our DFT code", "run_in": "r²SCAN", "as_run": ["Our DFT code calculated the response to a field and the vibrations at Γ by perturbation theory in r²SCAN, for the relaxed crystal. The k-mesh may be coarse for the vibrations. It wasn't refined further, since a small error in their forces would change the static permittivity by under 4%."], "by_quantity": ["birefringence: r²SCAN, of the electrons alone, at long wavelengths; in size", "refractive index: r²SCAN, of the electrons alone, at long wavelengths"], "in_general": "Perturbation theory gives the electronic permittivity and, except in most magnets, the Born charges. Where it can't take the ground state's functional, another stands in. Harmonic vibrations give the ions' part. Against measurements, r²SCAN's electronic permittivity was typically 5% off (HSE06's 2%), at worst 31% high or 66% low, and the top frequency 3%. Across 120 crystals, r²SCAN's static permittivity was typically 4% off below 20, and 21% above. Our DFT code gives the electrons' response and force constants. A repeat uses VASP. Our own scripts take slopes where runs give only forces or Berry phases, impose symmetry and sum rules, find the modes, and apply Gonze and Lee's formulas."}, "notes": ["Our DFT code calculated the response to a field and the vibrations at Γ by perturbation theory in r²SCAN, for the relaxed crystal. The k-mesh may be coarse for the vibrations. It wasn't refined further, since a small error in their forces would change the static permittivity by under 4%."], "values": {"electronic_permittivity": 8.21, "static_permittivity": 10.2, "refractive_index": 2.865, "birefringence": 0, "lowest_optical_vibration_at_Γ_in_cm⁻¹": 358, "highest_vibration_at_Γ_without_the_longitudinal_shift_in_cm⁻¹": 358, "highest_vibration_at_Γ_with_the_longitudinal_shift_in_cm⁻¹": 399}, "structure": {"cell": {"a": 5.678}, "sites": [["Al", "4a", 0, 0, 0], ["As", "4c", 0.25, 0.25, 0.25]], "relaxed_in": "r²SCAN", "starting_structure": "a measured one from the Crystallography Open Database"}, "notes_on_the_results": {"notes": ["Electronic permittivity ε∞, with the ions held: 8.21. Well below the gap and above the vibrations, the mean gives a refractive index of 2.865.", "Born charges in e, as means over directions: Al +2.17, As −2.17.", "Static permittivity, with the ions free and the cell held: 10.2. The ions' part comes from the vibration at 358 cm⁻¹, whose kinetic energy is 74% Al and 26% As.", "Optical vibrations at Γ, without the longitudinal shift, in cm⁻¹: 358* (×3). Those marked * are infrared-active. With the field that a long polar wave brings, the highest frequency in any direction is 399 cm⁻¹."]}, "run_times": {"this_calculation": ["Our DFT code, r²SCAN DFPT Γ-point phonons, permittivity and Born charges with their ground state (2 atoms, 7×7×7 k-mesh, 8×8×8 k-mesh for the field's response in a reduced basis): 24 s on 4 vCPUs (Intel Xeon)."]}}